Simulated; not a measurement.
{"material": "amorphous SiO₂/largely crystalline HfO₂ with an oxide layer of Hg, at 10.9×10¹⁴ cations/cm²", "family": "thinner and thicker dipole layers between amorphous silica and largely crystalline hafnia", "design": {"dopant": "Hg", "codopant": null, "share": 50, "cations": 12}, "added_cations_1e14_per_cm2": {"Hg": 10.88}, "method": "Learned potentials made this structure. NEP89 quenched the two films, and PET-MAD relaxed them, and then, with every mass set to 25 u, melted the middle of the stack at 5000 K, held it at 3200 K for 4.5 ps, cooled it to 1400 K in 9 ps and then to 100 K, and relaxed it. r²SCAN at 500 eV (PAW, Γ point, dipole correction) then relaxed it for up to 12 steps, towards 0.12 eV/Å. Atoms tagged 0 stayed where the potentials put them, and those tagged 2 moved as one body. The undoped stacks' and crystalline oxides' values were calculated beforehand in the DFT code, with the same PAW files. A threshold shift is the vacuum step of a blank, which is the same stack with a layer of HfO₂, less this stack's. The blank's layer has as many cations as this one. What HSE06 adds to the blank is taken from a blank with eight. No cell was tested for whether bonds still join the silica to the hafnia.", "check_against_measurements": "At this dose the method failed its check. With La, Al and Y, mean shifts from the blank were 0.37 V off, where predicting no shift gives 0.29, though the three came out in the measured order. From the stack with no layer, which wasn't the check's zero, they were 0.20 V off. The measured values were interpolated or scaled from other doses, and the other elements and quantities are unchecked at this one. No measured shift was compared for Hg.", "limits": "There is no silicon channel, gate metal or fixed charge, and the layer was put at the interface by hand. The potentials have no explicit long-range electrostatics. PET-MAD's energies favour large dipoles more than r²SCAN's do, so it probably exaggerates differences between layers. The slab's free faces can set its gap. The melt's height is fixed by an assumed volume for each oxide, which the added thickness mostly repeats.", "note": "This is one small glass. Its step scatters from glass to glass by 0.6 to 1.2 V, depending on the layer, so only the mean of many is a prediction. A state's shares are as the DFT code divides it among the atoms, and another division would give other shares.", "zero_of_the_shifts": "The blank only adds HfO₂ to HfO₂, which should shift nothing, yet its vacuum step lies 0.41 ± 0.05 V from that of the stack with no layer, for an unknown cause. So the zero of these shifts is unsure by about that much, and those from the blank were mostly more negative than the measured ones.", "r2SCAN": {"vacuum_step_hafnia_less_silica_eV": 0.479, "slab_gap_eV": 1.244, "highest_filled_state_shares": {"O": 0.92, "Si": 0.0, "Hf": 0.04, "Hg": 0.04}, "lowest_empty_state_shares": {"O": 0.54, "Si": 0.01, "Hf": 0.02, "Hg": 0.43}, "threshold_shift_V": -1.041, "largest_force_left_eV_per_angstrom": 0.208, "dopants": {"Hg": {"effective_coordination_number": 2.35, "oxygen_bond_angstrom": 2.051, "share_of_its_oxygens_on_Si": 0.35, "share_of_its_oxygens_on_Hf": 0.5}}, "Si_O_Si_bridges": 44, "oxygens_on_one_Si": 8, "O_O_bonds": 0}, "structure_from_the_learned_potentials": {"cell_angstrom": [10.5, 10.5, 31.0], "elements": "O O Si Si Si O O O Si O O Si O O Si O Si O Si Si O O O O O Si O Si O O O O Si O Si Si O O Si O O O O Si O O O O O O Si O O Si O O O O O O Si O Si O Si Si O O O Si Si O O O O O O O Hf O O Hf O Hf O Hf Hf O Hf O Hf Hf O O Hf O O O Hf O O O O O O Hf O O Hf O O Hf O O Hf O Hf O Hf O Hf Hf Hf O Hf O Hf O O O Hf O O O O O O O O O Hf O O Hf O O Hg Hg O Hg Hg O O Hg Hg O O Hg O Hg O Hg O O Hg Hg O Hg", "tags": "111000111001100110111010000111100000001000100111101011110011111010111000221111211121221112211211222122211221112111112111122122111212121122111112111111111111111111111111", "positions_angstrom": [[5.952, 0.267, 11.278], [7.85, 0.674, 13.162], [0.867, 6.531, 11.211], [5.177, 0.056, 7.169], [10.236, 8.836, 7.555], [8.065, 0.122, 8.868], [4.368, 2.147, 16.296], [1.993, 0.068, 10.846], [6.356, 1.016, 12.663], [1.141, 4.42, 7.948], [4.697, 5.555, 5.988], [2.019, 3.728, 11.935], [5.224, 0.568, 13.74], [2.021, 5.082, 5.584], [1.091, 3.98, 6.382], [1.104, 8.119, 11.537], [0.695, 0.077, 14.769], [6.965, 6.523, 7.132], [8.96, 9.807, 10.027], [4.753, 5.277, 9.657], [1.089, 6.414, 9.606], [5.476, 10.496, 8.732], [8.104, 6.496, 9.636], [4.266, 1.364, 6.77], [8.49, 2.088, 7.139], [3.159, 6.142, 6.114], [2.283, 10.496, 5.798], [5.469, 1.055, 9.937], [1.894, 5.371, 11.754], [1.727, 2.727, 10.629], [4.657, 6.873, 9.844], [9.384, 10.019, 6.759], [2.674, 8.983, 6.312], [4.204, 9.258, 6.889], [2.622, 1.268, 6.782], [8.585, 3.684, 6.795], [8.774, 4.814, 7.976], [2.877, 6.382, 7.701], [2.398, 1.38, 9.958], [6.706, 0.15, 6.562], [2.934, 7.616, 5.43], [1.292, 8.655, 7.144], [9.927, 10.363, 11.255], [8.154, 0.487, 7.29], [1.854, 2.555, 6.204], [7.923, 8.909, 10.833], [3.236, 4.695, 9.575], [7.36, 1.571, 15.559], [5.491, 4.568, 10.908], [9.471, 7.399, 7.362], [0.418, 3.004, 14.463], [7.084, 4.106, 6.204], [8.077, 4.138, 10.919], [8.507, 1.277, 14.528], [6.472, 2.326, 9.794], [1.084, 9.975, 13.313], [10.009, 3.853, 5.949], [5.543, 4.683, 8.352], [0.818, 3.414, 12.976], [9.86, 6.068, 11.548], [8.347, 5.75, 11.115], [7.373, 6.219, 12.348], [0.874, 9.735, 11.688], [2.164, 1.002, 8.342], [6.624, 3.431, 10.977], [2.068, 5.464, 8.764], [9.339, 2.661, 14.355], [3.986, 1.621, 10.122], [6.36, 2.634, 12.395], [8.352, 6.4, 7.994], [6.032, 5.204, 6.878], [10.206, 9.215, 9.135], [9.383, 3.319, 23.925], [1.878, 10.18, 23.306], [9.964, 1.755, 21.919], [9.571, 0.106, 14.984], [9.516, 10.234, 20.186], [9.902, 6.701, 19.882], [3.32, 8.58, 23.755], [7.86, 1.585, 18.328], [4.848, 3.883, 20.79], [8.757, 8.392, 20.368], [9.962, 8.663, 25.57], [5.862, 3.68, 22.609], [1.908, 1.585, 25.231], [3.089, 1.543, 23.568], [6.211, 0.178, 19.318], [5.033, 5.736, 22.669], [6.442, 2.487, 17.093], [4.137, 3.362, 23.721], [8.695, 1.4, 23.721], [0.655, 10.446, 21.466], [3.793, 5.043, 17.898], [6.819, 4.736, 24.466], [6.024, 0.014, 22.621], [0.68, 4.082, 15.635], [9.774, 7.013, 23.684], [7.221, 7.726, 25.496], [5.945, 6.6, 24.545], [3.73, 8.651, 17.756], [9.888, 10.155, 23.43], [1.513, 3.535, 23.432], [1.989, 8.631, 25.385], [6.832, 2.041, 23.295], [1.326, 9.77, 16.03], [0.634, 6.906, 25.145], [1.732, 6.795, 23.446], [8.008, 7.379, 15.862], [5.978, 7.39, 21.565], [2.187, 6.826, 19.734], [1.901, 5.01, 25.454], [3.861, 2.122, 20.209], [2.17, 1.669, 21.666], [7.625, 8.918, 21.962], [8.997, 1.654, 19.935], [5.355, 9.328, 20.862], [8.728, 5.223, 23.686], [6.468, 4.24, 15.832], [0.94, 3.389, 21.318], [5.385, 2.182, 18.815], [1.017, 6.805, 21.384], [3.032, 5.156, 23.746], [0.52, 3.368, 25.126], [7.681, 4.376, 21.887], [8.391, 8.523, 24.091], [9.904, 1.403, 25.413], [3.466, 8.696, 19.885], [10.249, 5.128, 21.9], [7.472, 9.12, 18.947], [7.388, 10.316, 24.089], [3.545, 5.289, 19.955], [9.924, 5.194, 25.466], [9.869, 3.528, 19.945], [5.405, 8.371, 23.308], [7.425, 6.799, 23.105], [4.725, 1.544, 21.944], [3.95, 6.746, 24.806], [4.316, 0.004, 23.993], [7.564, 4.376, 18.61], [0.017, 8.489, 21.625], [8.646, 5.114, 20.274], [4.043, 0.232, 19.403], [2.387, 5.073, 21.688], [0.696, 10.253, 25.019], [7.203, 0.956, 20.9], [1.759, 9.635, 20.019], [9.786, 7.116, 14.921], [7.647, 5.89, 17.312], [1.227, 1.622, 14.856], [7.183, 9.164, 16.555], [3.906, 2.736, 14.425], [2.381, 3.482, 19.746], [6.025, 0.18, 17.208], [5.018, 9.138, 14.165], [2.271, 4.437, 16.782], [7.422, 6.758, 20.352], [4.776, 6.897, 19.965], [2.695, 6.966, 14.342], [3.048, 8.128, 21.845], [3.762, 0.144, 16.904], [0.834, 6.61, 13.846], [0.922, 0.232, 17.867], [4.678, 7.23, 14.676], [3.448, 3.4, 12.602], [6.19, 8.05, 10.318], [4.911, 6.91, 17.164], [0.548, 1.426, 19.424], [6.878, 5.113, 14.035]]}, "structure_after_r2SCAN": {"cell_angstrom": [10.5, 10.5, 31.0], "elements": "O O Si Si Si O O O Si O O Si O O Si O Si O Si Si O O O O O Si O Si O O O O Si O Si Si O O Si O O O O Si O O O O O O Si O O Si O O O O O O Si O Si O Si Si O O O Si Si O O O O O O O Hf O O Hf O Hf O Hf Hf O Hf O Hf Hf O O Hf O O O Hf O O O O O O Hf O O Hf O O Hf O O Hf O Hf O Hf O Hf Hf Hf O Hf O Hf O O O Hf O O O O O O O O O Hf O O Hf O O Hg Hg O Hg Hg O O Hg Hg O O Hg O Hg O Hg O O Hg Hg O Hg", "tags": "111000111001100110111010000111100000001000100111101011110011111010111000221111211121221112211211222122211221112111112111122122111212121122111112111111111111111111111111", "positions_angstrom": [[5.889, 0.272, 11.265], [7.609, 0.506, 13.283], [0.841, 6.593, 11.156], [5.177, 0.056, 7.169], [10.236, 8.836, 7.555], [8.065, 0.122, 8.868], [4.201, 2.305, 16.159], [1.962, 0.13, 10.861], [6.221, 1.035, 12.664], [1.141, 4.42, 7.948], [4.697, 5.555, 5.988], [2.043, 3.83, 11.849], [4.973, 0.715, 13.648], [2.021, 5.082, 5.584], [1.091, 3.98, 6.382], [1.049, 8.179, 11.491], [0.585, 0.147, 14.721], [6.965, 6.523, 7.132], [8.95, 9.816, 10.016], [4.765, 5.288, 9.661], [1.078, 6.45, 9.553], [5.476, 10.496, 8.732], [8.094, 6.522, 9.611], [4.266, 1.364, 6.77], [8.49, 2.088, 7.139], [3.159, 6.142, 6.114], [2.283, 10.496, 5.798], [5.449, 1.069, 9.924], [1.91, 5.478, 11.693], [1.702, 2.78, 10.584], [4.667, 6.88, 9.846], [9.384, 10.019, 6.759], [2.674, 8.983, 6.312], [4.204, 9.258, 6.889], [2.622, 1.268, 6.782], [8.585, 3.684, 6.795], [8.774, 4.814, 7.976], [2.877, 6.382, 7.701], [2.381, 1.42, 9.949], [6.706, 0.15, 6.562], [2.934, 7.616, 5.43], [1.292, 8.655, 7.144], [9.888, 10.441, 11.221], [8.154, 0.487, 7.29], [1.854, 2.555, 6.204], [7.925, 8.922, 10.839], [3.24, 4.712, 9.586], [7.361, 1.949, 15.472], [5.528, 4.582, 10.894], [9.471, 7.399, 7.362], [0.268, 3.014, 14.293], [7.084, 4.106, 6.204], [8.093, 4.154, 10.894], [8.391, 1.324, 14.463], [6.468, 2.326, 9.768], [0.971, 9.984, 13.293], [10.009, 3.853, 5.949], [5.543, 4.683, 8.352], [0.895, 3.574, 12.949], [9.855, 6.081, 11.488], [8.34, 5.768, 11.076], [7.358, 6.298, 12.255], [0.821, 9.793, 11.669], [2.164, 1.002, 8.342], [6.648, 3.429, 10.95], [2.068, 5.464, 8.764], [9.282, 2.549, 13.863], [3.971, 1.655, 10.092], [6.401, 2.628, 12.359], [8.352, 6.4, 7.994], [6.032, 5.204, 6.878], [10.206, 9.215, 9.135], [9.058, 3.155, 23.577], [1.552, 10.016, 22.958], [9.63, 1.6, 21.618], [9.471, 0.196, 15.007], [9.26, 10.074, 19.733], [9.618, 6.546, 19.497], [2.994, 8.416, 23.407], [7.549, 1.446, 18.085], [4.545, 3.699, 20.502], [8.463, 8.244, 19.999], [9.636, 8.499, 25.222], [5.568, 3.516, 22.331], [1.582, 1.421, 24.883], [2.763, 1.379, 23.22], [5.923, 0.04, 18.951], [4.692, 5.59, 22.292], [6.231, 2.656, 16.993], [3.812, 3.198, 23.373], [8.369, 1.236, 23.372], [0.346, 10.299, 21.159], [3.635, 4.714, 17.65], [6.493, 4.572, 24.118], [5.687, -0.162, 22.299], [0.272, 3.993, 15.575], [9.448, 6.849, 23.336], [6.895, 7.562, 25.148], [5.62, 6.436, 24.197], [3.712, 8.602, 17.435], [9.563, 9.99, 23.082], [1.187, 3.371, 23.084], [1.663, 8.467, 25.037], [6.497, 1.87, 22.964], [1.277, 9.852, 15.959], [0.309, 6.742, 24.797], [1.406, 6.631, 23.098], [7.899, 7.384, 15.697], [5.689, 7.239, 21.221], [1.923, 6.664, 19.347], [1.575, 4.846, 25.106], [3.559, 1.959, 19.91], [1.882, 1.541, 21.348], [7.324, 8.748, 21.587], [8.651, 1.476, 19.695], [5.04, 9.185, 20.501], [8.402, 5.059, 23.338], [5.988, 4.456, 15.593], [0.607, 3.186, 20.922], [5.142, 2.048, 18.583], [0.712, 6.656, 21.007], [2.706, 4.992, 23.398], [0.194, 3.204, 24.778], [7.359, 4.205, 21.529], [8.065, 8.359, 23.743], [9.578, 1.239, 25.065], [3.194, 8.559, 19.554], [9.905, 4.972, 21.507], [7.156, 8.965, 18.576], [7.062, 10.152, 23.741], [3.295, 5.128, 19.744], [9.599, 5.03, 25.118], [9.501, 3.362, 19.54], [5.079, 8.207, 22.96], [7.092, 6.633, 22.75], [4.398, 1.335, 21.603], [3.624, 6.582, 24.458], [3.99, -0.16, 23.645], [7.205, 4.237, 18.188], [-0.296, 8.331, 21.256], [8.362, 4.964, 19.957], [3.726, 0.109, 18.999], [2.037, 4.907, 21.33], [0.37, 10.089, 24.671], [6.896, 0.756, 20.588], [1.478, 9.491, 19.702], [9.686, 7.119, 14.817], [7.466, 5.865, 17.034], [1.132, 1.679, 14.727], [7.02, 9.178, 16.232], [3.863, 2.963, 14.314], [2.1, 3.343, 19.356], [5.784, 0.166, 16.784], [4.796, 9.255, 14.024], [1.916, 4.187, 16.712], [7.133, 6.596, 19.981], [4.495, 6.747, 19.62], [2.611, 6.989, 14.153], [2.733, 7.962, 21.48], [3.543, 0.226, 16.574], [0.735, 6.562, 13.784], [0.773, 0.268, 17.792], [4.582, 7.308, 14.367], [3.499, 3.523, 12.438], [6.196, 8.053, 10.347], [4.033, 6.659, 16.984], [0.315, 1.345, 19.432], [6.632, 5.274, 13.885]]}, "run_times": ["melt and quench of 2 cells with the learned potential PET-MAD, 64 runs (168 atoms): 2,185 to 7,542 s each on 4 vCPUs (AMD EPYC, Intel Xeon).", "r²SCAN relaxation, 117 runs (168 atoms): 182 to 1,627 s each on 16 vCPUs (AMD EPYC, Intel Xeon).", "HSE06 single point, 3 runs (168 atoms): 560 to 1,955 s each on 16 vCPUs (AMD EPYC, Intel Xeon)."]}